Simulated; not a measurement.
{"formula": "BaNi6B4", "space_group": "P-3m1", "property": "electric field gradients and quadrupole couplings", "method": {"name": "r²SCAN", "program": "our DFT code", "known_error": "In our tests on 74 crystals, 83 quadrupole couplings of various elements lay typically 10% from the measured ones, and within 25% four times in five, though small ones can be far off."}, "notes": ["The gradients are for atoms at rest. Vzz is the tensor's principal value of largest size. A coupling is the size of eQVzz/h, for the isotope's tabulated quadrupole moment Q (Stone, IAEA, INDC(NDS)-0833, 2021). A site's number counts its element's sites in the structure's order.", "The gradient at Ni is less sure than the known error says. In our repeats of gradients over 0.3 × 10²¹ V/m² that passed our other checks, our DFT code's and VASP's sizes differed by over a quarter at 17 of 48 sites of Ni and 12 of 44 of Ir, against 4% of all others."], "caution": "Some of these results are doubtful; see the notes after them.", "structure": {"cell": {"a": 5.73, "c": 4.761}, "sites": [["Ba", "1a", 0, 0, 0], ["Ni", "6i", 0.4767, 0.5233, 0.2536], ["B", "2d", "1/3", "2/3", 0.5708], ["B", "2d", "1/3", "2/3", 0.932]], "relaxed_in": "r²SCAN", "starting_structure": "a guess, made by putting other elements into another crystal's structure, and relaxing or resizing it with learned potentials"}, "values": {"sites": {"Ba": {"Vzz_1e21_V_per_m2": 16.6, "asymmetry": 0.0, "isotope": "137Ba", "quadrupole_coupling_size_MHz": 94.5, "highest_NQR_line_MHz": 47.3}, "Ni": {"Vzz_1e21_V_per_m2": 1.75, "asymmetry": 0.84, "isotope": "61Ni", "quadrupole_coupling_size_MHz": 6.86, "highest_NQR_line_MHz": 3.81}, "B1": {"Vzz_1e21_V_per_m2": -0.31, "asymmetry": 0.0, "Vzz_axis": "along c (towards a neighbouring B)", "isotope": "11B", "quadrupole_coupling_size_MHz": 0.3, "highest_NQR_line_MHz": 0.15}, "B2": {"Vzz_1e21_V_per_m2": -0.21, "asymmetry": 0.0, "Vzz_axis": "along c (towards a neighbouring B)", "isotope": "11B", "quadrupole_coupling_size_MHz": 0.201, "highest_NQR_line_MHz": 0.101}}}, "ground_state": {"method": "r²SCAN", "program": "our DFT code", "energy_above_hull_meV_per_atom": 59, "magnetic_order": "none"}, "notes_on_the_results": {"notes": ["By Löwdin's projections, B1's p orbital along the axis of Vzz holds 0.95 electrons, and the two across it 0.96 each on average; B2's p orbital along the axis of Vzz holds 0.94 electrons, and the two across it 0.95 each on average. These counts move charge from anions to cations, so they compare only between sites with like neighbours, and to about 0.03 electron. In our tests an imbalance of under 0.2 electron followed the gradient poorly.", "At Ba and Ni, a coarser mesh of k-points may change the gradient by up to a quarter, or by 0.04 × 10²¹ V/m² where it is small.", "Where the asymmetry is near 1, Vzz's sign and axis say little."]}, "run_times": {"this_property": ["Our DFT code, r²SCAN single point with electric field gradients (11 atoms, 1,694 k-points): 10 s on 16 vCPUs (AMD EPYC).", "Our DFT code, r²SCAN single point with electric field gradients (11 atoms, 825 k-points): 17 s on 4 vCPUs (AMD EPYC).", "Our DFT code, r²SCAN single point (11 atoms, 825 k-points): 27 s on 4 vCPUs (AMD EPYC).", "Together these used 5.6 vCPU-minutes."]}}